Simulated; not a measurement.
{"formula": "TlAgCoBr4", "space_group": "I-4", "property": "magnetic ground state among collinear orders", "method": {"name": "r²SCAN+U+rVV10 (U = 2.3 eV on Co)", "program": "dft", "known_error": "On oxides and halides with a U in our tests, it told rightly whether a magnet has a net moment or is an antiferromagnet in 158 of 184, missed measured ordered moments by 0.3 μB on average, and gave an order to 10 of 11 that really have none. Its competing phases and elements may have used any of our builds. Put on one zero, their energies agreed within 0.13 meV per atom in nine of ten, but about one magnetic run in fifty ended in another state."}, "notes": ["The moments are spins alone, and a site's is that within a sphere whose radius is about 0.4 of its atom's shortest bond.", "The values with spin–orbit coupling rest on a further run, with no atom moved and the spins started along c. All the others leave it out.", "In our tests on five chlorides and bromides, the gap in r²SCAN with a U was up to 1.5 eV too narrow."], "caution": "Some of these results are doubtful; see the notes after them.", "values": {"magnetic_order": "ferromagnetic", "kind_of_order_is_decided_in_this_method": false, "net_moment_μB_per_formula_unit": 3.0, "magnetisation_T": 0.16, "site_moments_μB": {"Co": 2.62, "Br": 0.04}, "with_spin_orbit": {"sizes_of_spin_moments_μB": {"Co": 2.62}, "net_spin_moment_μB_per_formula_unit": 3.0}, "without_it_on_the_same_k_points": {"sizes_of_spin_moments_μB": {"Co": 2.62}, "net_spin_moment_μB_per_formula_unit": 3.0}, "list_of_orders": [{"order": "spins opposed in half of the Co–Co pairs at 6.64 Å and all at 7.40 Å", "energy_meV_per_magnetic_atom": 0.0}, {"order": "parallel spins", "energy_meV_per_magnetic_atom": 0}, {"order": "spins opposed in half of the Co–Co pairs at 6.64 Å and half at 7.40 Å", "energy_meV_per_magnetic_atom": 0.1}, {"order": "spins opposed in all of the Co–Co pairs at 6.64 Å and none at 7.40 Å", "energy_meV_per_magnetic_atom": 0.5}]}, "structure": {"cell": {"a": 7.402, "c": 8.179}, "sites": [["Tl", "2a", 0, 0, 0], ["Ag", "2b", 0, 0, 0.5], ["Co", "2c", 0, 0.5, 0.25], ["Br", "8g", 0.1914, 0.2466, 0.3351]], "relaxed_in": "r²SCAN+U+rVV10 (U = 2.3 eV on Co)", "starting_structure": "a calculated one from the Alexandria database"}, "ground_state": {"method": "r²SCAN+U+rVV10", "program": "dft", "energy_above_hull_meV_per_atom": 81}, "notes_on_the_results": {"notes": ["By their coarse meshes of k-points, the list's energies can be several meV off.", "The lowest orders that were compared lie within 1 meV per magnetic atom of each other, so in this method the crystal would order only below about 10 K, if at all, unless other pairs of spins couple more strongly.", "The crystal's relaxation moved far from the starting structure.", "The magnetic order is undecided, since the lowest states are too close to rank with confidence. One of them has opposed spins and no net moment, and the values are for another.", "This is the lowest state found from eight collinear starts. The list's distances and energies, per Co, are from rougher runs with fewer k-points, on the structure relaxed from parallel spins. With the full k-points, and relaxed only where that promised a gain, the best other state lies within 0.1 meV per Co of it. The list leaves out the state without moments, which lies at +2867.", "The electrons with a U may settle in several states, and this is the lowest that a search found in this cell."]}}